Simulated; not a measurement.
{"formula": "CdIn2S4", "space_group": "Fd-3m", "property": "relaxed structure and ground state", "method": {"name": "PBEsol", "program": "dft", "in_general": "The crystal is relaxed with density functional theory in a plane-wave PAW code, using PBEsol, a GGA functional, with spin. DFT starts from a learned potential's guess (PET-MAD or PET-OMat) where that lies near the starting structure, and from the starting structure too where the guess goes far. A few collinear magnetic orders are tried wherever a moment survives, and the relaxation keeps the starting symmetry unless such an order lowers it. All this is at 0 K, for perfectly ordered crystals, without zero-point energy, spin–orbit coupling, a Hubbard U or long-range dispersion forces.", "caveats": ["It is calculated as a normal spinel, with all the Cd on the tetrahedral sites. Real samples can be partly inverted."]}, "structure": {"origin_choice": 2, "cell": {"a": 10.85}, "sites": [["Cd", "8a", 0.125, 0.125, 0.125], ["In", "16d", 0.5, 0.5, 0.5], ["S", "32e", 0.2593, 0.2593, 0.2593]], "relaxed_in": "PBEsol", "starting_structure": "a measured one from the Crystallography Open Database", "before_relaxation": {"space_group": "Fd-3m", "origin_choice": 2, "cell": {"a": 10.797}, "sites": [["Cd", "8a", 0.125, 0.125, 0.125], ["In", "16d", 0.5, 0.5, 0.5], ["S", "32e", 0.261, 0.261, 0.261]]}}, "values": {"volume_Å3_per_atom": 22.81, "density_g_per_cm3": 4.89, "formation_energy_eV_per_atom": -0.636, "band_gap_eV": 1.18, "least_direct_gap_eV": 1.3, "magnetic_order": "none"}, "measured": ["Measured at an unlisted temperature: a = 10.797 Å (Hahn and Klingler, Zeitschrift für anorganische und allgemeine Chemie, 1950; COD 9012323). The relaxed volume is 1.5% larger. In the measured cell, the relaxed fractional coordinates put every atom within 0.04 Å of its measured place."], "notes_on_the_results": {"notes": ["Relaxed CdIn₂S₄: space group Fd-3m, 14 atoms in the primitive cell, 22.81 Å³ per atom, 4.89 g/cm³", "Neighbours: Cd has 4 S at 2.52 Å [CdS₄ tetrahedron]. In has 6 S at 2.62 Å [InS₆ octahedron, angles 85 to 95°]. S has 1 Cd at 2.52 Å and 3 In at 2.62 Å. The shortest In–In distance is 3.84 Å.", "Formation energy: −0.636 eV per atom, from hcp Cd (space group P6_3/mmc), tetragonal In (space group I4/mmm) and orthorhombic S₈ (space group Fddd).", "Magnetism: no moments survive from a start with parallel spins.", "Band gap (PBEsol): 1.18 eV, indirect, from a point near k = (0.59, 0.59, 0) to Γ. The least direct gap is 1.30 eV, at Γ. Here k is in the reciprocal axes of the conventional cell."]}, "run_times": {"this_calculation": ["PBEsol single point, 2 runs (14 atoms): 3 s (5×5×5 k-mesh) and 5 s (3×3×3 k-mesh, spin-polarised) on 4 vCPUs (AMD EPYC).", "PBEsol relaxation (14 atoms, 3×3×3 k-mesh, 5 steps): 8 s on 4 vCPUs (AMD EPYC).", "PBEsol single point with band energies, 3 runs (14 atoms, 3×3×3 k-mesh): from 3 s (bands at 9 k-points) to 5 s (bands at 11 k-points) on 4 vCPUs, summing to 13 s.", "Together these used 1.9 vCPU-minutes."]}}